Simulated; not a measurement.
{"formula": "Li3AlF6", "space_group": "Pna2_1", "property": "relaxed structure and formation energy", "method": {"name": "r²SCAN", "program": "dft", "known_error": "On oxides and halides in our tests, it missed measured formation enthalpies by 0.07 eV per atom and volumes by 1% on average. Its competing phases and elements may have used any of our builds. Put on one zero, their energies agreed within 0.13 meV per atom in nine of ten, but about one magnetic run in fifty ended in another state."}, "notes": ["A learned potential took the relaxation's first steps, and DFT finished it. No distortion of lower symmetry was looked for, except any that an order of spins or orbitals brings, so the crystal may be unstable against one.", "The hull is built from a list of measured and predicted phases of these elements, in the same method. Most of those were relaxed by a learned potential and then loosely by DFT, which in a few left the potential's cell as it was.", "A label such as Li1 counts that element's sites, in the structure's order.", "The formation energy is relative to bcc Li, fcc Al and F₂ molecules.", "The gap of a halide in r²SCAN is typically 25 to 35% too narrow, by our tests."], "structure": {"cell": {"a": 9.433, "b": 8.188, "c": 4.853}, "sites": [["Li", "4a", 0.1041, 0.0474, 0], ["Li", "4a", 0.1253, 0.6452, 0.4892], ["Li", "4a", 0.1464, 0.4517, 0.994], ["Al", "4a", 0.1285, 0.2597, 0.496], ["F", "4a", 0.0127, 0.4101, 0.6645], ["F", "4a", 0.0241, 0.257, 0.1847], ["F", "4a", 0.0279, 0.0971, 0.6445], ["F", "4a", 0.2255, 0.4334, 0.356], ["F", "4a", 0.237, 0.2659, 0.8009], ["F", "4a", 0.2458, 0.1173, 0.3221]], "relaxed_in": "r²SCAN", "before_relaxation": {"source": "a calculated one from the Materials Project", "space_group": "Pna2_1", "cell": {"a": 9.4, "b": 8.152, "c": 4.833}, "sites": [["Li", "4a", 0.1062, 0.0452, 0], ["Li", "4a", 0.1255, 0.6475, 0.4858], ["Li", "4a", 0.1448, 0.4524, 0.9918], ["Al", "4a", 0.128, 0.2596, 0.4946], ["F", "4a", 0.0113, 0.4098, 0.6645], ["F", "4a", 0.0233, 0.2563, 0.1827], ["F", "4a", 0.0281, 0.0961, 0.645], ["F", "4a", 0.2248, 0.4346, 0.3542], ["F", "4a", 0.237, 0.2675, 0.7999], ["F", "4a", 0.2463, 0.1176, 0.3194]]}}, "values": {"formation_energy_eV_per_atom": -3.474, "energy_above_hull_meV_per_atom": 0, "cohesive_energy_eV_per_atom": 4.83, "band_gap_eV": 9.29, "gap_is_direct": true, "least_direct_gap_eV": 9.29, "density_g_per_cm3": 2.87, "volume_Å3_per_atom": 9.37, "magnetic_order": "none", "dimensions_of_bonding": 3, "is_polar": true, "nearest_neighbours_Å": {"Al–F": 1.79, "Li–F": 1.86}, "neighbours": {"Li1": "6 F at 1.86 to 2.39 Å [LiF₆ octahedron, uneven bonds, angles 71 to 112°]", "Li2": "6 F (5 at 1.87 to 2.09 and 1 at 2.36 Å) [LiF₆ octahedron, uneven bonds, angles 69 to 123°]", "Li3": "6 F at 1.89 to 2.17 Å [LiF₆ octahedron, uneven bonds, angles 76 to 105°]", "Al": "6 F at 1.79 to 1.84 Å [AlF₆ octahedron, angles 86 to 93°]", "F1": "1 Al at 1.84 Å and 4 Li (3 at 2.05 to 2.09 and 1 at 2.36 Å)", "F2, F4 and F6": "1 Al at 1.80 to 1.82 Å and 3 Li at 1.88 to 2.17 Å", "F3": "1 Al at 1.79 Å and 2 Li at 1.86 and 1.91 Å", "F5": "1 Al at 1.80 Å and 3 Li (1 at 1.87, 1 at 1.98 and 1 at 2.39 Å)"}, "shortest_distances_of_other_pairs_Å": {"Li–Li": 2.68, "Li–Al": 2.89}, "lowest_mixture_of_other_formulas": [{"formula": "Li2AlF5", "space_group": "Cmcm", "share_of_atoms": 0.8, "formation_energy_eV_per_atom": -3.523, "structure_is_from": "Alexandria"}, {"formula": "LiF", "space_group": "Fm-3m", "share_of_atoms": 0.2, "formation_energy_eV_per_atom": -3.171, "structure_is_from": "the Materials Project"}], "energy_above_that_mixture_meV_per_atom": -21}, "measured": ["Measured: formation enthalpy -3383.6 kJ/mol (298 K).", "Measured: formation enthalpy -3383.6 kJ/mol, or -3.5069 eV/atom (298 K)."], "notes_on_the_results": {"notes": ["Through its 6 F, Li1 shares a face with 1 Li, edges with 1 Li and 2 Al, and corners with 5 Li (Li–F–Li 114 to 127°) and 2 Al. Through its 6 F, Li2 shares faces with 2 Li, edges with 2 Li and 1 Al, and corners with 4 Li (Li–F–Li 114 to 137°) and 4 Al. Through its 6 F, Li3 shares a face with 1 Li, edges with 3 Li and 2 Al, and corners with 5 Li (Li–F–Li 118 to 132°) and 2 Al. Through its 6 F, Al shares edges with 5 Li, and corners with 8 Li.", "Another structure of this formula, one from the Materials Project in space group C2/c, lies 2 meV per atom below the crystal, which counts as a tie, and its volume is about 2% larger.", "The relaxed crystal is itself among the listed phases, one from the Materials Project, and the Materials Project or the COD lists a sample in its space group.", "No moments survive from a start with parallel spins.", "The band gap is direct, at Γ."]}, "run_times": {"relaxation_and_ground_state": ["The learned potential PET-MAD, first guess at the structure, which DFT may not use (40 atoms): 13 s on 4 vCPUs (Intel Xeon).", "r²SCAN single point, 2 runs (40 atoms): 16 s (45 k-points, spin-polarised) and 19 s (108 k-points) on 16 vCPUs (AMD EPYC).", "r²SCAN relaxation (40 atoms, 45 k-points, 5 steps): 14 s on 16 vCPUs (AMD EPYC).", "r²SCAN single point with band energies, 2 runs (40 atoms, 45 k-points): 11 s (bands at 4 k-points) and 22 s (bands at 54 k-points) on 16 vCPUs (AMD EPYC).", "Together these used 23 vCPU-minutes."]}}